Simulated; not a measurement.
{"formula": "Sn2NbCl8", "space_group": "C2/m", "property": "Mössbauer parameters", "of": {"nucleus": "119Sn"}, "method": {"name": "r²SCAN+rVV10", "program": "dft", "known_error": "In our tests its isomer shifts missed 27 measured ones by 0.12 mm/s on average, and its splittings were typically a quarter off, and too large for tin(II)."}, "notes": ["The parameters are for atoms at rest. Velocities are for the γ ray of 23.87 keV. The splitting has the sign of eQVzz, for the excited level's tabulated quadrupole moment Q of −132 mb (Stone, IAEA, INDC(NDS)-0833, 2021).", "The hyperfine field rests on the calculated magnetic order, leaves out its orbital and dipolar parts, and isn't given as a value. At Sb in Pd₂MnSb it was 15% too large (Phys. Rev. C 13, OSTI 7362589).", "The isomer shift is against CaSnO₃ or SnO₂, from the density at the nucleus by a straight line that is fitted to the measured shifts of 27 sites. How well it ranks similar crystals hasn't been tested.", "Spin–orbit coupling is left out, which can move the gradients at and beside Sn. In our tests it moved some heavy elements' by next to nothing, and Bi's in Bi₂Se₃ by over half.", "The gradients are those of the magnetic state, whose order, uneven filling of the orbitals or slight distortion can give a site a gradient or an asymmetry that the structure's symmetry forbids.", "The remaining notes are on the crystal's structure and ground state.", "Without a U, the gap in r²SCAN+rVV10 of a compound with moments on an open d shell can be several times too narrow.", "r²SCAN+rVV10 can choose the wrong magnetic order, or give one to a crystal that really has none."], "structure": {"cell": {"a": 12.043, "b": 8.914, "c": 6.07, "beta": 109.89}, "sites": [["Sn", "4i", 0.3578, 0, 0.7126], ["Nb", "2a", 0, 0, 0], ["Cl", "4i", 0.1141, 0, 0.7541], ["Cl", "4i", 0.4083, 0, 0.1707], ["Cl", "8j", 0.134, 0.1869, 0.2505]], "relaxed_in": "r²SCAN+rVV10", "starting_structure": "a calculated one from the Alexandria database"}, "values": {"sites": {"Sn": {"isomer_shift_mm_per_s": 4.04, "quadrupole_splitting_mm_per_s": 0.69, "Vzz_1e21_V_per_m2": -8.24, "asymmetry": 0.32, "Vzz_axis": "at 37° to its shortest bond (to Cl)", "contact_hyperfine_field_T": null}}}, "ground_state": {"method": "r²SCAN+rVV10", "program": "dft", "energy_above_hull_meV_per_atom": 44, "magnetic_order": "antiferromagnetic"}, "notes_on_the_results": {"notes": ["At Sn the calculation gives a contact hyperfine field of size 4.4 T.", "By Löwdin's projections, Sn's valence shell holds 1.91 s and 1.33 p electrons, of which the p orbital along the axis of Vzz holds 0.50 electrons, and the two across it 0.42 each on average. These counts move charge from anions to cations, so they compare only between sites with like neighbours, and to about 0.03 electron. In our tests an imbalance of under 0.2 electron followed the gradient poorly. In a few test crystals an s electron was worth about +3.6 mm/s of shift, and a p electron −0.4."]}, "run_times": {"this_property": ["r²SCAN+rVV10 single point with electric field gradients (22 atoms, 96 k-points, spin-polarised): 2.0 min on 16 vCPUs (Intel Xeon).", "r²SCAN+rVV10 single point (22 atoms, 96 k-points, spin-polarised): 1.9 min on 16 vCPUs (Intel Xeon).", "Together these used 62 vCPU-minutes."]}}